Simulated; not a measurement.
{"formula": "FrBi2S4", "space_group": "P-1", "property": "relaxed structure and formation energy", "method": {"name": "r²SCAN+rVV10", "program": "dft", "known_error": "On compounds with a large volume per atom in our tests, it missed measured formation enthalpies by 0.06 eV per atom and volumes by 1.7% on average."}, "notes": ["The values with spin–orbit coupling rest on a further run, with no atom moved. All the others leave it out. In our tests on four compounds of Pb, formation energies lay 0.12 eV per atom below measured enthalpies on average without the coupling, and 0.03 below with it.", "The hull is built from a list of measured and predicted phases of these elements, in the same method. Most of those were relaxed by a learned potential and then loosely by DFT, which in a few left the potential's cell as it was.", "A label such as Bi1 counts that element's sites, in the structure's order.", "Our list of phases has no other structure of this formula, so none was compared.", "Nearly all the compounds of Fr from which the hull is built are copies of like elements' compounds, so a missing competing phase is likelier than usual.", "Francium has no stable isotope, so this crystal is radioactive.", "Without spin–orbit coupling, the gap in r²SCAN+rVV10 of a compound of Pb, Bi or Po can be far wider than the real one, as it is in PbTe and Bi₂Te₃.", "With spin–orbit coupling a gap in r²SCAN+rVV10 is usually too narrow, so it needn't be nearer the real one than the gap without."], "structure": {"cell": {"a": 6.18, "b": 7.051, "c": 10.174, "alpha": 81.08, "beta": 88.13, "gamma": 71.64}, "sites": [["Fr", "2i", 0.181, 0.1695, 0.061], ["Bi", "2i", 0.1509, 0.1857, 0.5541], ["Bi", "2i", 0.442, 0.5873, 0.6829], ["S", "2i", 0.0689, 0.4938, 0.7025], ["S", "2i", 0.2549, 0.8319, 0.412], ["S", "2i", 0.2978, 0.9285, 0.7697], ["S", "2i", 0.4011, 0.5861, 0.0675]], "relaxed_in": "r²SCAN+rVV10", "before_relaxation": {"source": "a guess, made by putting other elements into another crystal's structure, with its cell estimated from like compounds, by learned potentials and a fit to DFT's volumes", "space_group": "P-1", "cell": {"a": 6.502, "b": 7.071, "c": 10.171, "alpha": 81.71, "beta": 89.2, "gamma": 71.99}, "sites": [["Fr", "2i", 0.1843, 0.1685, 0.0664], ["Bi", "2i", 0.1454, 0.1851, 0.5559], ["Bi", "2i", 0.4271, 0.5927, 0.6853], ["S", "2i", 0.072, 0.4979, 0.706], ["S", "2i", 0.2409, 0.834, 0.4117], ["S", "2i", 0.2989, 0.934, 0.7751], ["S", "2i", 0.4025, 0.5828, 0.0687]]}}, "values": {"formation_energy_eV_per_atom": -0.671, "energy_above_hull_meV_per_atom": 31, "band_gap_eV": 1.27, "gap_is_direct": false, "least_direct_gap_eV": 1.52, "density_g_per_cm3": 6.15, "volume_Å3_per_atom": 29.69, "magnetic_order": "none", "formation_energy_with_spin_orbit_eV_per_atom": -0.594, "band_gap_with_spin_orbit_eV": 1.04, "least_direct_gap_with_spin_orbit_eV": 1.28, "dimensions_of_bonding": 3, "is_polar": false, "nearest_neighbours_Å": {"S–S": 2.08, "Bi–S": 2.56, "Fr–S": 3.52}, "neighbours": {"Fr": "10 S at 3.52 to 3.95 Å", "Bi1": "5 S at 2.56 to 3.20 Å [BiS₅ square pyramid; 1 more S at 3.66 Å]", "Bi2": "5 S (3 at 2.57 to 2.71 and 2 at 3.06 to 3.23 Å) [1 more S at 3.73 Å]", "S1": "3 Bi (1 at 2.58, 1 at 2.74 and 1 at 3.20 Å, the nearest two 103° apart) and 2 Fr at 3.61 and 3.95 Å", "S2": "4 Bi (1 at 2.56 and 3 at 2.96 to 3.23 Å) and 1 Fr at 3.93 Å", "S3": "2 Bi at 2.57 and 2.60 Å (103° apart) and 3 Fr (1 at 3.52 and 2 at 3.58 Å)", "S4": "1 S at 2.08 Å, 1 Bi at 2.71 Å (S–S–Bi 109°) and 4 Fr at 3.61 to 3.90 Å"}, "shortest_distances_of_other_pairs_Å": {"Bi–Bi": 3.96}, "lowest_mixture_of_other_formulas": [{"formula": "FrBi3S5", "space_group": "Pnma", "share_of_atoms": 0.804, "formation_energy_eV_per_atom": -0.679, "structure_is_by_analogy": true}, {"formula": "Fr2S5", "space_group": "P2_12_12_1", "share_of_atoms": 0.125, "formation_energy_eV_per_atom": -0.735, "structure_is_by_analogy": true}, {"formula": "FrBiS2", "space_group": "R-3m", "share_of_atoms": 0.071, "formation_energy_eV_per_atom": -0.89, "structure_is_by_analogy": true}], "energy_above_that_mixture_meV_per_atom": 31}, "notes_on_the_results": {"notes": ["DFT reaches this structure both by itself and after a learned potential has taken the relaxation's first steps. No distortion of lower symmetry was looked for, except any that an order of spins or orbitals brings, so the crystal may be unstable against one.", "Through its 5 S, Bi1 shares edges with 4 Bi, and corners with 3 Bi (Bi–S–Bi 103 to 157°). Through its 5 S, Bi2 shares edges with 3 Bi, and corners with 3 Bi (Bi–S–Bi 103 to 157°). That count leaves out Fr.", "The strongest bonds, judged by their lengths, form a three-dimensional network, which would be layers without the Bi–S bonds of 2.96 Å or more.", "The formation energy is relative to bcc Fr (a calculated form, as the solid has never been made), rhombohedral Bi and orthorhombic S₈.", "The relaxed crystal is itself among the listed phases, one built by analogy with a form of CsSb₂S₄.", "No moments survive from a start with parallel spins.", "The band gap is indirect, from the zone-boundary point k = (0, 0, 0.5) to the zone-boundary point k = (0.5, 0, −0.5). The least direct gap lies at the zone-boundary point k = (0.5, 0, −0.5). Here k is in the reciprocal axes of the conventional cell."]}, "run_times": {"relaxation_and_ground_state": ["The learned potential PET-MAD, first guess at the structure, which DFT may not use (14 atoms): 17 s on 4 vCPUs (Intel Xeon).", "r²SCAN+rVV10 single point, 3 runs (14 atoms): from 32 s (100 k-points) to 46 s (24 k-points, spin-polarised) on 16 vCPUs (Intel Xeon), summing to 2.0 min.", "r²SCAN+rVV10 single point (14 atoms, 18 k-points): 38 s on 4 vCPUs (Intel Xeon).", "r²SCAN+rVV10 relaxation, 2 runs (14 atoms): 1.9 min (18 k-points, 9 steps) and 5.2 min (24 k-points, 20 steps) on 16 vCPUs (Intel Xeon).", "r²SCAN+rVV10 single point with band energies, 3 runs (14 atoms, 24 k-points): from 14 s (bands at 15 k-points) to 36 s (bands at 113 k-points) on 16 vCPUs, summing to 66 s.", "r²SCAN+rVV10+SOC single point with band energies, 2 runs (14 atoms, 18 k-points): 91 s (bands at 12 k-points) and 26 min (with a search for the band edges over many further k-points) on 16 vCPUs (Intel Xeon).", "Together these used 10 vCPU-hours."]}}